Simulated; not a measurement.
{"material": "amorphous Al₀.₆Ti₀.₄O₁.₇ on InGaAs₂", "family": "amorphous insulators on silicon, germanium and other cubic channels", "design": {"channel": "InGaAs2", "host": "Al", "guest": "Ti", "share": 0.4, "nitrogen": 0}, "what": "one cell of amorphous Al₀.₆Ti₀.₄O₁.₇", "formula": "Al26Ti17O73", "method": "Quenched from the melt with the learned potential PET-MAD, which also gave the vibrations, and relaxed with its cell in r²SCAN (our DFT code). The gap with vibrations is from one snapshot, so its difference from the gap at rest is noisy. A gap is at Γ. It passes over one filled level for every 20 anions, and up to as many empty ones that are spread over fewer than ten atoms. The optical permittivity is from r²SCAN in VASP.", "check_against_measurements": {"summary": "This method failed its check, against internal photoemission from one group on 12 channels and photoemission from seven groups on silicon. Between channels, a change in the insulator's conduction edge over the channel's valence edge was 0.68 eV off (root mean square), where 0.5 was allowed and predicting no change gives 0.70. A change of insulator was 0.69 eV off for electrons, against 0.64, and 0.87 for holes, against 0.92. Without silica, both were about twice as far off as predicting no change. Against internal photoemission, the conduction edges of insulators other than silica lay 0.5 eV too low on silicon, on average, and 0.5 eV too high on germanium. Barriers for holes were 0.7 eV too high on average, and Al₂O₃'s and HfO₂'s on silicon 0.9 to 2.3 eV too high. Nine of the alloy channels weren't compared, SiGe among them. The channel's gap, which the barrier for electrons subtracts, is unchecked, as are the density, the permittivity and the bonds.", "properties": {}}, "caveats": ["By our own rule, a cell is partly crystallised if its cations' strongest Bragg peak is over half a perfect crystal's. Glassy ones have 0.15 to 0.4 of it, and some lie between.", "The hybrid's gaps of these glasses can miss those of real films by about 2 eV either way. Silica's is 9.9 eV against a measured 8.9 (Afanas'ev and Stesmans, 2000)."], "quench_ps": 13.8, "partly_crystallised": false, "density_g_cm3": 3.032, "optical_permittivity_zz": 3.366, "gap_ev": {"r2scan": 3.49, "hse06": 4.815, "dielectric_dependent_pbe0": 6.063, "dielectric_dependent_pbe0_with_vibrations": 5.922}, "cations": {"Al": {"anions_around": 4.5, "median_bond_angstrom": 1.801}, "Ti": {"anions_around": 5.294, "median_bond_angstrom": 1.928}}, "largest_force_left_ev_angstrom": 0.041, "structure_from_learned_potential": {"lattice_angstrom": [[11.405, 0.0, 0.0], [0.0, 11.405, 0.0], [0.0, 0.0, 11.405]], "sites_fractional": [["O", 0.045, 0.0873, 0.8575], ["Ti", 0.3034, 0.1397, 0.422], ["O", 0.0526, 0.9321, 0.6494], ["Al", 0.4016, 0.2374, 0.8626], ["Al", 0.7266, 0.0607, 0.8411], ["O", 0.8262, 0.2919, 0.6685], ["O", 0.2977, 0.491, 0.3942], ["Al", 0.4775, 0.4938, 0.7341], ["Al", 0.8967, 0.1033, 0.4178], ["O", 0.2228, 0.4206, 0.7067], ["O", 0.0404, 0.5844, 0.7744], ["O", 0.7968, 0.6964, 0.7839], ["O", 0.865, 0.1572, 0.2795], ["O", 0.3696, 0.6032, 0.7785], ["Ti", 0.4813, 0.7739, 0.252], ["O", 0.8094, 0.1936, 0.8962], ["O", 0.1186, 0.8273, 0.4556], ["Al", 0.4137, 0.5209, 0.1561], ["O", 0.0919, 0.3588, 0.3396], ["O", 0.3978, 0.2597, 0.393], ["O", 0.0409, 0.5364, 0.1765], ["Ti", 0.1538, 0.4988, 0.305], ["O", 0.2184, 0.6678, 0.6394], ["Al", 0.9882, 0.4745, 0.8912], ["O", 0.4497, 0.082, 0.1255], ["O", 0.981, 0.196, 0.5039], ["Al", 0.3192, 0.3383, 0.6188], ["Al", 0.1146, 0.6861, 0.5255], ["O", 0.2364, 0.9857, 0.0263], ["Ti", 0.1452, 0.5991, 0.0567], ["O", 0.2207, 0.2676, 0.5279], ["Al", 0.9474, 0.7051, 0.7496], ["Ti", 0.4378, 0.5365, 0.4426], ["O", 0.4633, 0.0762, 0.8257], ["O", 0.6844, 0.9138, 0.774], ["Al", 0.7438, 0.7123, 0.1596], ["O", 0.7845, 0.5179, 0.5362], ["O", 0.5953, 0.2171, 0.2823], ["O", 0.0083, 0.329, 0.8225], ["O", 0.6476, 0.023, 0.9698], ["Ti", 0.6433, 0.7606, 0.7768], ["O", 0.8457, 0.4862, 0.8026], ["Ti", 0.4423, 0.7032, 0.9157], ["O", 0.5681, 0.2306, 0.5522], ["Al", 0.3326, 0.008, 0.2044], ["O", 0.9745, 0.6098, 0.9873], ["Al", 0.9691, 0.8646, 0.5294], ["Al", 0.9906, 0.9613, 0.7864], ["O", 0.3399, 0.85, 0.1868], ["O", 0.1717, 0.0515, 0.4956], ["O", 0.7629, 0.5857, 0.0626], ["O", 0.512, 0.2382, 0.978], ["Ti", 0.2031, 0.5515, 0.7746], ["Al", 0.7742, 0.3126, 0.9879], ["O", 0.6211, 0.718, 0.9242], ["O", 0.2862, 0.6981, 0.9732], ["O", 0.1142, 0.7693, 0.0724], ["O", 0.0935, 0.5945, 0.4081], ["O", 0.9809, 0.8232, 0.8584], ["Al", 0.3703, 0.7207, 0.651], ["Ti", 0.7602, 0.2675, 0.2654], ["O", 0.5119, 0.8277, 0.3905], ["O", 0.339, 0.8566, 0.576], ["O", 0.2376, 0.9964, 0.7726], ["O", 0.455, 0.6133, 0.2743], ["O", 0.566, 0.9728, 0.5763], ["Ti", 0.7395, 0.502, 0.386], ["O", 0.6069, 0.7822, 0.1641], ["O", 0.1566, 0.4967, 0.9327], ["Al", 0.5513, 0.2918, 0.4097], ["Al", 0.1184, 0.9651, 0.3789], ["Al", 0.2618, 0.8358, 0.0467], ["O", 0.4434, 0.3934, 0.8453], ["O", 0.9027, 0.3961, 0.014], ["O", 0.4343, 0.4389, 0.5942], ["O", 0.4539, 0.6546, 0.5408], ["O", 0.0039, 0.4306, 0.5832], ["O", 0.981, 0.7213, 0.5989], ["Al", 0.8648, 0.4435, 0.6467], ["Ti", 0.4951, 0.0154, 0.974], ["Al", 0.5172, 0.4048, 0.9815], ["Ti", 0.4997, 0.1175, 0.6642], ["O", 0.4714, 0.5636, 0.0136], ["O", 0.7502, 0.6353, 0.3024], ["O", 0.3917, 0.234, 0.7039], ["Ti", 0.93, 0.2072, 0.7864], ["O", 0.7348, 0.3093, 0.429], ["O", 0.4344, 0.8605, 0.974], ["O", 0.8221, 0.4249, 0.2499], ["O", 0.3988, 0.0197, 0.3532], ["O", 0.6676, 0.415, 0.9378], ["O", 0.2671, 0.2075, 0.9193], ["O", 0.6625, 0.1297, 0.7122], ["Al", 0.5375, 0.2261, 0.135], ["Al", 0.9689, 0.7664, 0.0115], ["Al", 0.723, 0.2275, 0.5725], ["Ti", 0.7249, 0.9759, 0.6167], ["O", 0.3724, 0.0676, 0.5608], ["O", 0.5736, 0.4518, 0.3945], ["O", 0.1999, 0.0509, 0.2778], ["O", 0.7738, 0.0932, 0.511], ["O", 0.9651, 0.9675, 0.4044], ["O", 0.7019, 0.2559, 0.1089], ["O", 0.2587, 0.5379, 0.1627], ["Al", 0.1978, 0.0771, 0.9049], ["Al", 0.4471, 0.9349, 0.4806], ["O", 0.8149, 0.8675, 0.5601], ["O", 0.8588, 0.0347, 0.7484], ["Al", 0.8918, 0.5063, 0.1241], ["Ti", 0.7268, 0.5628, 0.8891], ["Ti", 0.2228, 0.9648, 0.6234], ["Ti", 0.07, 0.3211, 0.4945], ["O", 0.8581, 0.7979, 0.1058], ["O", 0.6105, 0.5649, 0.7662], ["O", 0.4775, 0.3806, 0.1367], ["O", 0.4794, 0.7758, 0.7571]]}, "structure_after_r2scan": {"lattice_angstrom": [[11.395, -0.198, -0.066], [-0.198, 11.788, 0.261], [-0.066, 0.261, 10.948]], "sites_fractional": [["O", 0.049, 0.0824, 0.8573], ["Ti", 0.3002, 0.1408, 0.4115], ["O", 0.0525, 0.9305, 0.6463], ["Al", 0.3962, 0.2447, 0.8767], ["Al", 0.7345, 0.0642, 0.848], ["O", 0.8128, 0.3008, 0.6726], ["O", 0.2978, 0.4771, 0.4023], ["Al", 0.4671, 0.4996, 0.7388], ["Al", 0.9179, 0.1292, 0.4538], ["O", 0.2093, 0.4153, 0.6695], ["O", 0.038, 0.5884, 0.7616], ["O", 0.7937, 0.6959, 0.7776], ["O", 0.8956, 0.1985, 0.3122], ["O", 0.3554, 0.5999, 0.7727], ["Ti", 0.4845, 0.7723, 0.2568], ["O", 0.8186, 0.1937, 0.8911], ["O", 0.0988, 0.8376, 0.4297], ["Al", 0.4176, 0.5116, 0.1599], ["O", 0.0855, 0.361, 0.374], ["O", 0.3955, 0.2564, 0.3668], ["O", 0.0448, 0.5241, 0.1751], ["Ti", 0.1531, 0.492, 0.3107], ["O", 0.2095, 0.6711, 0.6247], ["Al", 0.9871, 0.4728, 0.8842], ["O", 0.4574, 0.0735, 0.1207], ["O", 0.994, 0.2012, 0.5774], ["Al", 0.3287, 0.3313, 0.6187], ["Al", 0.104, 0.7008, 0.5061], ["O", 0.2451, 0.974, 0.0358], ["Ti", 0.1529, 0.5916, 0.0508], ["O", 0.2352, 0.2545, 0.5278], ["Al", 0.9448, 0.7066, 0.7425], ["Ti", 0.4369, 0.5335, 0.4422], ["O", 0.4652, 0.0598, 0.8341], ["O", 0.6832, 0.9145, 0.7789], ["Al", 0.7404, 0.7101, 0.1509], ["O", 0.7701, 0.523, 0.5357], ["O", 0.6045, 0.21, 0.288], ["O", 0.0086, 0.3317, 0.8121], ["O", 0.6572, 0.0204, 0.9806], ["Ti", 0.6451, 0.7661, 0.7746], ["O", 0.8445, 0.491, 0.7978], ["Ti", 0.4459, 0.6965, 0.916], ["O", 0.5573, 0.2291, 0.5507], ["Al", 0.3272, 0.0029, 0.1941], ["O", 0.9791, 0.6056, 0.9832], ["Al", 0.9619, 0.8742, 0.5219], ["Al", 0.99, 0.9615, 0.7859], ["O", 0.3441, 0.8465, 0.1965], ["O", 0.1686, 0.053, 0.4901], ["O", 0.7647, 0.5869, 0.0541], ["O", 0.5184, 0.245, 0.9773], ["Ti", 0.192, 0.5446, 0.7488], ["Al", 0.7796, 0.309, 0.9784], ["O", 0.6221, 0.7227, 0.9278], ["O", 0.2941, 0.6865, 0.9856], ["O", 0.1225, 0.7574, 0.0688], ["O", 0.1061, 0.6034, 0.3957], ["O", 0.9807, 0.8191, 0.8535], ["Al", 0.3638, 0.7205, 0.6424], ["Ti", 0.7706, 0.2745, 0.2727], ["O", 0.5131, 0.835, 0.3948], ["O", 0.3322, 0.858, 0.5727], ["O", 0.2386, 0.9911, 0.7801], ["O", 0.4515, 0.6134, 0.2735], ["O", 0.5639, 0.9815, 0.5762], ["Ti", 0.7293, 0.4993, 0.3815], ["O", 0.609, 0.7845, 0.162], ["O", 0.1566, 0.4961, 0.9193], ["Al", 0.5456, 0.2921, 0.4003], ["Al", 0.1085, 0.9789, 0.3664], ["Al", 0.2722, 0.8247, 0.0492], ["O", 0.4277, 0.3984, 0.8545], ["O", 0.9045, 0.3973, 0.0109], ["O", 0.4408, 0.4357, 0.5995], ["O", 0.4451, 0.6514, 0.5366], ["O", 0.9927, 0.4417, 0.5805], ["O", 0.9729, 0.7294, 0.5853], ["Al", 0.8535, 0.4455, 0.6426], ["Ti", 0.5046, 0.9953, 0.9808], ["Al", 0.5228, 0.4041, 0.9853], ["Ti", 0.4948, 0.1138, 0.671], ["O", 0.4797, 0.5591, 0.0133], ["O", 0.7378, 0.6312, 0.296], ["O", 0.3954, 0.2308, 0.7168], ["Ti", 0.9386, 0.2092, 0.7676], ["O", 0.7285, 0.319, 0.4332], ["O", 0.4322, 0.8465, 0.9758], ["O", 0.8176, 0.4311, 0.246], ["O", 0.3911, 0.0204, 0.3506], ["O", 0.6718, 0.4124, 0.9342], ["O", 0.2658, 0.1974, 0.9334], ["O", 0.66, 0.1289, 0.7172], ["Al", 0.5493, 0.215, 0.1351], ["Al", 0.9759, 0.757, 0.0104], ["Al", 0.7111, 0.2304, 0.5796], ["Ti", 0.7239, 0.9833, 0.6166], ["O", 0.3695, 0.0665, 0.5647], ["O", 0.564, 0.4473, 0.3863], ["O", 0.1987, 0.0592, 0.2634], ["O", 0.7783, 0.11, 0.5194], ["O", 0.9615, 0.9958, 0.4109], ["O", 0.7142, 0.2484, 0.1096], ["O", 0.2606, 0.519, 0.1621], ["Al", 0.1993, 0.0694, 0.9116], ["Al", 0.445, 0.9391, 0.4788], ["O", 0.809, 0.8789, 0.5586], ["O", 0.8586, 0.0338, 0.7496], ["Al", 0.8944, 0.5068, 0.1173], ["Ti", 0.7256, 0.5622, 0.8844], ["Ti", 0.2244, 0.9674, 0.6243], ["Ti", 0.0869, 0.3336, 0.5379], ["O", 0.8662, 0.7866, 0.1059], ["O", 0.5987, 0.5714, 0.7725], ["O", 0.485, 0.3779, 0.1435], ["O", 0.4777, 0.7694, 0.7518]]}, "run_times": ["r²SCAN and HSE06 on the channel's crystal in our DFT code (8 atoms): 279 s on 16 vCPUs (AMD EPYC).", "melt, quench and vibrations of the glass with PET-MAD, 6 runs (116 atoms): 2,642 to 3,675 s each on 4 vCPUs (AMD EPYC).", "r²SCAN relaxation of the glass in our DFT code, 6 runs (116 atoms): 158 to 396 s each on 16 vCPUs (AMD EPYC, Intel Xeon).", "levels of the glass in our DFT code, once with HSE06 and twice with dielectric-dependent PBE0, 6 runs (116 atoms): 231 to 496 s each on 16 vCPUs (AMD EPYC, Intel Xeon).", "melt and quench of the insulator on the channel with PET-MAD, 10 runs (262 atoms): 639 to 1,589 s each on 16 vCPUs (AMD EPYC, Intel Xeon).", "r²SCAN relaxation of the stack in our DFT code, 10 runs (262 atoms): 329 to 545 s each on 16 vCPUs (AMD EPYC)."]}